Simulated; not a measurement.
{"formula": "Sr3AgSbO6", "space_group": "R-3c", "property": "Seebeck coefficient against doping and temperature", "of": {"carriers": "holes"}, "method": {"name": "Boltzmann equation at a constant relaxation time, on r²SCAN's bands with spin–orbit coupling", "program": "The DFT code and BoltzTraP2 26.3.1", "known_error": "In our only tests with gaps over 1 eV in r²SCAN, on three oxides and TiCoSb, whose gaps reach 2.2 eV, it fell short of all 14 measured coefficients, typically by a third."}, "notes": ["BoltzTraP2 interpolated the bands from 105 k-points that symmetry leaves distinct, and misses further points near the edges by about 1 meV.", "Each mass is that of one parabolic band with as many holes and the same conductivity or Seebeck coefficient.", "The values without an axis are for grains of all orientations side by side.", "While one sign of carrier conducts, the coefficient depends on how the relaxation time changes with energy, and not on its length. The second set of values has scattering in proportion to the density of states, which in doped crystals missed measurements by more, nearly always falling short, and sometimes had the wrong sign.", "Doping only moves the Fermi level in the static crystal's bands, which is crude at 10²¹ per cm³. Phonon drag and polarons are left out, and whether the crystal can be so doped or so heated isn't calculated.", "The remaining notes are on the crystal's structure and ground state.", "r²SCAN puts Cu's and Ag's filled d levels too high, so such a compound's gap is typically 0.8 to 1.5 eV too narrow, and can close."], "caution": "Some of these results are doubtful; see the notes after them.", "values": {"net_doping_per_cm3": [1e+18, 1e+19, 1e+20, 1e+21], "seebeck_coefficient_microvolt_per_K": {"300 K": [744, 546, 348, 156], "600 K": [799, 600, 402, 203], "900 K": [827, 628, 430, 230]}, "seebeck_coefficient_with_scattering_by_density_of_states_microvolt_per_K": {"300 K": [686, 488, 293, 115], "600 K": [766, 567, 369, 174], "900 K": [806, 608, 409, 212]}, "seebeck_coefficient_by_axis_microvolt_per_K": {"a": {"300 K": [733, 535, 338, 149], "600 K": [792, 593, 395, 196], "900 K": [816, 618, 420, 219]}, "c": {"300 K": [751, 552, 355, 160], "600 K": [803, 604, 406, 206], "900 K": [832, 634, 435, 236]}}, "conductivity_over_relaxation_time_1e18_per_ohm_m_s": {"300 K": [0.0055, 0.055, 0.54, 4.9], "600 K": [0.0035, 0.035, 0.35, 3.2], "900 K": [0.0025, 0.025, 0.25, 2.3]}, "conductivity_over_relaxation_time_by_axis_1e18_per_ohm_m_s": {"a": {"300 K": [0.0031, 0.031, 0.3, 2.6], "600 K": [0.0019, 0.019, 0.19, 1.7], "900 K": [0.0013, 0.013, 0.13, 1.2]}, "c": {"300 K": [0.01, 0.1, 1.0, 9.4], "600 K": [0.0069, 0.069, 0.68, 6.3], "900 K": [0.0049, 0.049, 0.49, 4.6]}}, "fermi_level_below_the_valence_band_top_eV": {"300 K": [-0.16, -0.1, -0.04, 0.03], "600 K": [-0.39, -0.27, -0.15, -0.02], "900 K": [-0.63, -0.45, -0.27, -0.08]}, "conductivity_mass_in_electron_masses": {"300 K": [5.2, 5.2, 5.2, 5.8], "600 K": [8.0, 8.0, 8.0, 8.8], "900 K": [11, 11, 11, 12]}, "seebeck_mass_in_electron_masses": {"300 K": [7.0, 7.0, 6.9, 6.5], "600 K": [5.3, 5.3, 5.3, 4.9], "900 K": [4.4, 4.4, 4.4, 4.1]}, "highest_power_factor_over_relaxation_time_1e10_W_per_m_K2_s": {"300 K": 12, "600 K": 13, "900 K": 12}, "doping_at_that_power_factor_per_cm3": {"300 K": 8e+20, "600 K": 1e+21, "900 K": 1e+21}, "seebeck_coefficient_at_that_power_factor_microvolt_per_K": {"300 K": 178, "600 K": 203, "900 K": 230}, "gap_of_these_bands_eV": 2.42}, "structure": {"cell": {"a": 9.722, "c": 11.971}, "sites": [["Ag", "6a", 0, 0, 0.25], ["Sr", "18e", 0.348, 0, 0.25], ["Sb", "6b", 0, 0, 0], ["O", "36f", 0.0246, 0.1811, 0.4048]], "relaxed_in": "r²SCAN", "starting_structure": "a guess, made by putting other elements into another crystal's structure, and relaxing or resizing it with learned potentials"}, "ground_state": {"method": "r²SCAN", "program": "dft", "energy_above_hull_meV_per_atom": 0, "magnetic_order": "none"}, "notes_on_the_results": {"notes": ["The holes are so heavy that they may hop rather than move in bands, which the calculation assumes.", "The bands have a gap of 2.42 eV, against a gap of 2.47 eV without spin–orbit coupling.", "Within 0.3 eV of their top, the valence bands have maxima at a point near k = (0, 0, 0.85) (2 valleys), at a point near k = (0, 0, 0.85) (2 valleys, 0.07 eV lower) and at a point near k = (0, 0.28, 0.42) (2 valleys, 0.22 eV lower). Here k is in the reciprocal axes of the conventional cell. Valleys with a barrier of under 15 meV between them count as one.", "The highest power factor is sought among the dopings of 10¹⁷ to 10²¹ per cm³ that give the coefficient the carriers' own sign, and leave the Fermi level within 0.5 eV of the gap. At 600 and 900 K it is still rising at one of those limits."]}, "run_times": {"this_property": ["r²SCAN+SOC single point with band energies, 3 runs (22 atoms, 32 k-points): from 27 s (bands at 23 k-points) to 64 s (bands at 100 k-points) on 16 vCPUs (Intel Xeon), summing to 2.0 min.", "BoltzTraP2, band interpolation and Boltzmann transport (22 atoms, 11 bands, 105 irreducible k-points): 5 s on 4 vCPUs (Intel Xeon).", "BoltzTraP2, band interpolation and search for valleys (22 atoms, 11 bands, 105 irreducible k-points): 2 s on 4 vCPUs (Intel Xeon).", "Together these used 32 vCPU-minutes."]}}